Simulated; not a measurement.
{"formula": "AgMoCl6", "space_group": "P-1", "property": "magnetic ground state among collinear orders", "method": {"name": "r²SCAN+U+rVV10 (U = 2.7 eV on Mo)", "program": "dft", "known_error": "On oxides and halides with a U in our tests, it told rightly whether a magnet has a net moment or is an antiferromagnet in 158 of 184, missed measured ordered moments by 0.3 μB on average, and gave an order to 10 of 11 that really have none. Its competing phases and elements may have used any of our builds. Put on one zero, their energies agreed within 0.13 meV per atom in nine of ten, but about one magnetic run in fifty ended in another state."}, "notes": ["The moments are spins alone, and a site's is that within a sphere whose radius is about 0.4 of its atom's shortest bond. That holds only a third to three quarters of a 4d or 5d ion's spin.", "A label such as Mo1 counts that element's sites, in the structure's order.", "With a U, an order of the d orbitals can distort a crystal far more than it really does."], "caution": "Some of these results are doubtful; see the notes after them.", "values": {"magnetic_order": "antiferromagnetic", "kind_of_order_is_decided_in_this_method": false, "net_moment_μB_per_formula_unit": 0.0, "site_moments_μB": {"Ag": [0.21, -0.21], "Mo1": [1.4, -1.4], "Mo2": [0.89, -0.89], "Cl4": [0.08, -0.08], "Cl2": [0.07, -0.07], "Cl1": [0.08, -0.08], "Cl5": [0.05, -0.05], "Cl3": [0.04, -0.04]}, "list_of_orders": [{"order": "the ground state's order (spins opposed in none of the Mo1–Mo1 pairs at 5.79 Å, all at 6.29 Å, all of the Mo1–Mo2 pairs at 6.75 Å and none at 6.80 Å)", "energy_meV_per_magnetic_atom": -1.8}, {"order": "parallel spins", "energy_meV_per_magnetic_atom": 0}, {"order": "spins opposed in all of the Mo1–Mo1 pairs at 5.79 Å, all at 6.29 Å, all of the Mo1–Mo2 pairs at 6.75 Å and none at 6.80 Å", "energy_meV_per_magnetic_atom": 1.8}]}, "structure": {"cell": {"a": 5.786, "b": 6.289, "c": 10.695, "alpha": 88.91, "beta": 88.23, "gamma": 88.88}, "sites": [["Ag", "2i", 0.003, 0.5136, 0.1924], ["Mo", "1a", 0, 0, 0], ["Mo", "1h", 0.5, 0.5, 0.5], ["Cl", "2i", 0.2246, 0.1582, 0.1531], ["Cl", "2i", 0.2438, 0.2285, 0.4972], ["Cl", "2i", 0.2448, 0.1425, 0.8388], ["Cl", "2i", 0.2485, 0.682, 0.0105], ["Cl", "2i", 0.2794, 0.6749, 0.663], ["Cl", "2i", 0.2851, 0.6966, 0.3505]], "relaxed_in": "r²SCAN+U+rVV10 (U = 2.7 eV on Mo)", "starting_structure": "a guess, made by putting other elements into another crystal's structure, and relaxing or resizing it with learned potentials"}, "ground_state": {"method": "r²SCAN+U+rVV10", "program": "dft", "energy_above_hull_meV_per_atom": 12}, "notes_on_the_results": {"notes": ["By their coarse meshes of k-points, the list's energies can be several meV off.", "The crystal's relaxation began in space group P4_2/m with 16 atoms in the primitive cell, and didn't keep that symmetry.", "The magnetic order is undecided, since the lowest states are too close to rank with confidence. One of them has a net moment of 1.0 μB per formula unit, and the values are for another. Spins are parallel out to 5.79 Å, and opposed in all of the Mo1–Mo1 pairs at 6.29 Å and in all of the Mo2–Mo2 pairs at 6.29 Å. The spins form alternating (0 1 −1) layers, 5.4 Å apart.", "This is the lowest state found from 16 collinear starts. The list's distances and energies, per Mo, are from rougher runs with fewer k-points, on the structure relaxed from parallel spins. With the full k-points, and relaxed only where that promised a gain, this state lies 1.7 meV per Mo below parallel spins. Relaxing this order promised next to no gain, so its structure is the one to which the parallel start relaxed. The list leaves out further states, from +6.8 up.", "The electrons with a U may settle in several states, and this is the lowest that a search found in this cell. The orbitals with a U have less symmetry than the starting structure, and the atoms were free to follow.", "The crystal comes out as a metal with its U, which suits insulators: a U favours moments, and an order of charges or orbitals that would open a gap can be missed."]}}